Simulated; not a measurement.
{"material": "Pb(001) on VC(001) (rock salt structure)", "family": "metal films on conducting carbides and nitrides", "design": {"metal": "Pb(001)", "substrate": "VC(001)"}, "interface": "Pb(001) on VC(001) (rock salt structure)", "metal_structure": "fcc", "model": "A clean film on a clean face, at 0 K. It is strained to a common cell with at least six of its atoms to a layer, and never to a smaller one or a multiple of that, even where the two lattices match, so it usually meets the face at many different sites. The work of adhesion is the work to part them, or twice the metal's surface energy if that is less. The contact angle follows from it by the Young–Dupré equation.", "method": "r²SCAN+rVV10 with PAW at 450 eV, in the DFT code. The learned potential PET-MAD searched for the face's reconstruction and the film's placing, and DFT relaxed the lowest that it found, with the ceramic's lower half held and the film's outer layers rigid. There is no dipole correction. Each material's crystal and surface energy, and an insulator's band edges, were calculated once beforehand, and aren't among this design's timed runs.", "check_against_measurements": {"summary": "The work of adhesion was compared with published wetting, mostly read at second hand (Samsonov 1980, Xiao 1996, Nicholas 1998, Frage 2002, and others). Nearly all is of liquid drops, whose works were divided by 0.78, the median ratio of the liquids' measured tensions to the calculated surface energies. Only six pairs on these crystals were scored, too few for a verdict. Changes between Ag, Cu, Co and Ni on TiN were 0.89 J/m² off, against 1.68 for predicting none. The one change of substrate was 2.7 J/m² off, against a single doubtful angle for Co on ZrN, so the least change is supported only for a change of metal. On TiN and TiC, Ag, Cu, Co and Sn came out 0.5 to 1.2 J/m² too high. Pairs that reacted in the laboratory or were disputed were left out, though some are allowed here, such as Co on TiC. The angle was not scored, and the height is unchecked. Those six are all on the rock salt structure. Two that were found later, Cu on Mo₂C and Ag on Ti₂SnC, were missed by 0.1 and 0.2 J/m². The second was calculated to wet fully, so its value is just twice silver's surface energy. The other structures are unchecked, as are films of Sb, Bi and compounds.", "properties": {"work of adhesion": {"bar": "missed, with an error in a change of 1.30 J/m² where at most 0.45 was allowed, on 4 independent changes where 8 were needed", "least_change_taken_as_resolved": "1.5 J/m²"}}}, "work_of_adhesion_J_per_m2": 0.92, "work_to_part_J_per_m2": 0.92, "work_to_part_before_sides_relax_J_per_m2": 0.97, "work_to_part_by_PET_MAD_J_per_m2": 0.4, "given_back_as_sides_relax_J_per_m2": {"film": 0.04, "ceramic": 0.01}, "contact_angle_degrees": 12, "metal_surface_energy_J_per_m2": 0.47, "ceramic_surface_energy_mean_of_both_faces_J_per_m2": 1.71, "first_layer_above_highest_ceramic_atom_angstrom": 2.67, "first_layer_to_nearest_ceramic_atom": {"Pb–C": {"least_angstrom": 2.59, "mean_angstrom": 2.92, "film_atoms": 9, "film_atoms_near_the_least": 4, "near_means_within_angstrom": 0.35}, "Pb–V": {"least_angstrom": 3.0, "mean_angstrom": 3.1, "film_atoms": 9, "film_atoms_near_the_least": 9, "near_means_within_angstrom": 0.35}}, "in_the_top_angstrom_of_a_cell_of_the_bare_face": "1 C and 1 V", "area_angstrom2": 111.3, "film_principal_strains": [0.004, 0.004], "angle_as_laid_between_film_shortest_in_plane_bond_and_face_shortest_repeat_degrees": 33.7, "k_mesh": [3, 3, 1], "structure_relaxed_by_PET_MAD": {"cell_angstrom": [[-5.852, 8.779, 0.0], [-8.779, -5.852, 0.0], [0.0, 0.0, 27.683]], "elements": ["C", "C", "C", "C", "C", "C", "C", "C", "C", "C", "C", "C", "C", "V", "V", "V", "V", "V", "V", "V", "V", "V", "V", "V", "V", "V", "C", "C", "C", "C", "C", "C", "C", "C", "C", "C", "C", "C", "C", "V", "V", "V", "V", "V", "V", "V", "V", "V", "V", "V", "V", "V", "C", "C", "C", "C", "C", "C", "C", "C", "C", "C", "C", "C", "C", "V", "V", "V", "V", "V", "V", "V", "V", "V", "V", "V", "V", "V", "C", "C", "C", "C", "C", "C", "C", "C", "C", "C", "C", "C", "C", "V", "V", "V", "V", "V", "V", "V", "V", "V", "V", "V", "V", "V", "Pb", "Pb", "Pb", "Pb", "Pb", "Pb", "Pb", "Pb", "Pb", "Pb", "Pb", "Pb", "Pb", "Pb", "Pb", "Pb", "Pb", "Pb", "Pb", "Pb", "Pb", "Pb", "Pb", "Pb", "Pb", "Pb", "Pb", "Pb", "Pb", "Pb", "Pb", "Pb", "Pb", "Pb", "Pb", "Pb"], "positions_angstrom": [[-10.242, 1.463, 5.5], [-10.242, 4.389, 5.5], [-7.316, -1.464, 5.5], [-7.316, 1.463, 5.5], [-7.316, 4.389, 5.5], [-7.316, 7.315, 5.5], [-4.39, -1.464, 5.5], [-4.39, 1.463, 5.5], [-4.39, 4.389, 5.5], [-13.169, 1.463, 5.5], [-1.464, 1.463, 5.5], [-10.242, -1.464, 5.5], [-7.316, -4.39, 5.5], [-11.705, -0.0, 5.676], [-11.705, 2.926, 5.676], [-8.779, -2.926, 5.676], [-8.779, -0.0, 5.676], [-8.779, 2.926, 5.676], [-8.779, 5.852, 5.676], [-5.853, -2.926, 5.676], [-5.853, -0.0, 5.676], [-5.853, 2.926, 5.676], [-5.853, 5.852, 5.676], [-2.927, -0.0, 5.676], [-2.927, 2.926, 5.676], [-0.0, -0.0, 5.676], [-11.705, 0.0, 7.616], [-11.705, 2.926, 7.616], [-8.779, -2.926, 7.616], [-8.779, 0.0, 7.616], [-8.779, 2.926, 7.616], [-8.779, 5.852, 7.616], [-5.852, -2.926, 7.616], [-5.852, 0.0, 7.616], [-5.852, 2.926, 7.616], [-5.852, 5.852, 7.616], [-2.926, 0.0, 7.616], [-2.926, 2.926, 7.616], [0.0, 0.0, 7.616], [-10.242, 1.463, 7.616], [-10.242, 4.389, 7.616], [-7.316, -1.463, 7.616], [-7.316, 1.463, 7.616], [-7.316, 4.389, 7.616], [-7.316, 7.316, 7.616], [-4.389, -1.463, 7.616], [-4.389, 1.463, 7.616], [-4.389, 4.389, 7.616], [-13.168, 1.463, 7.616], [-1.463, 1.463, 7.616], [-10.242, -1.463, 7.616], [-7.316, -4.389, 7.616], [-10.242, 1.463, 9.688], [-10.242, 4.386, 9.678], [-7.314, -1.465, 9.686], [-7.317, 1.46, 9.68], [-7.314, 4.388, 9.682], [-7.315, 7.315, 9.68], [-4.39, -1.465, 9.676], [-4.387, 1.464, 9.679], [-4.391, 4.386, 9.688], [-13.166, 1.459, 9.678], [-1.462, 1.46, 9.684], [-10.24, -1.464, 9.672], [-7.318, -4.39, 9.68], [-11.702, -0.005, 9.649], [-11.713, 2.929, 9.649], [-8.784, -2.92, 9.651], [-8.782, -0.004, 9.648], [-8.774, 2.93, 9.638], [-8.778, 5.853, 9.659], [-5.852, -2.928, 9.637], [-5.853, 0.006, 9.654], [-5.859, 2.923, 9.649], [-5.857, 5.855, 9.64], [-2.928, -0.002, 9.637], [-2.919, 2.932, 9.652], [0.003, -0.003, 9.653], [-11.705, -0.002, 11.82], [-11.71, 2.925, 11.829], [-8.778, -2.923, 11.83], [-8.783, 0.001, 11.833], [-8.781, 2.921, 11.861], [-8.781, 5.852, 11.804], [-5.859, -2.928, 11.853], [-5.852, 0.003, 11.819], [-5.855, 2.923, 11.844], [-5.849, 5.851, 11.863], [-2.927, 0.004, 11.851], [-2.923, 2.927, 11.821], [-5.85, 8.776, 11.826], [-10.254, 1.447, 11.618], [-10.247, 4.394, 11.616], [-7.329, -1.457, 11.621], [-7.303, 1.457, 11.624], [-7.328, 4.387, 11.622], [-7.312, 7.31, 11.618], [-4.385, -1.462, 11.613], [-4.4, 1.463, 11.62], [-4.369, 4.385, 11.62], [-13.167, 1.47, 11.624], [-1.462, 1.48, 11.62], [-10.24, -1.467, 11.627], [-7.322, -4.407, 11.62], [-17.452, 2.592, 14.4], [-14.445, 4.4, 14.57], [-20.194, 0.296, 14.395], [-15.212, -0.161, 14.433], [-12.256, 1.696, 14.644], [-17.909, -2.436, 14.43], [-19.392, 5.522, 14.578], [-16.347, 7.343, 14.715], [-22.075, 3.284, 14.585], [-19.76, 2.924, 17.049], [-16.911, 4.96, 17.038], [-13.878, 6.767, 17.023], [-17.699, 0.079, 17.018], [-14.844, 2.122, 17.06], [-11.815, 3.943, 17.072], [-15.736, -2.841, 17.078], [-12.877, -0.789, 17.013], [-9.841, 1.012, 16.988], [-17.259, 2.527, 19.706], [-14.333, 4.478, 19.706], [-20.185, 0.576, 19.706], [-15.308, -0.399, 19.706], [-12.382, 1.552, 19.706], [-18.234, -2.35, 19.706], [-19.21, 5.454, 19.706], [-16.283, 7.404, 19.706], [-22.136, 3.503, 19.706], [-19.697, 3.015, 22.183], [-16.771, 4.966, 22.183], [-13.845, 6.917, 22.183], [-17.747, 0.089, 22.183], [-14.82, 2.04, 22.183], [-11.894, 3.99, 22.183], [-15.796, -2.837, 22.183], [-12.87, -0.887, 22.183], [-9.943, 1.064, 22.183]]}, "structure_relaxed_by_DFT": {"cell_angstrom": [[-5.852, 8.779, 0.0], [-8.779, -5.852, 0.0], [0.0, 0.0, 27.683]], "elements": ["C", "C", "C", "C", "C", "C", "C", "C", "C", "C", "C", "C", "C", "V", "V", "V", "V", "V", "V", "V", "V", "V", "V", "V", "V", "V", "C", "C", "C", "C", "C", "C", "C", "C", "C", "C", "C", "C", "C", "V", "V", "V", "V", "V", "V", "V", "V", "V", "V", "V", "V", "V", "C", "C", "C", "C", "C", "C", "C", "C", "C", "C", "C", "C", "C", "V", "V", "V", "V", "V", "V", "V", "V", "V", "V", "V", "V", "V", "C", "C", "C", "C", "C", "C", "C", "C", "C", "C", "C", "C", "C", "V", "V", "V", "V", "V", "V", "V", "V", "V", "V", "V", "V", "V", "Pb", "Pb", "Pb", "Pb", "Pb", "Pb", "Pb", "Pb", "Pb", "Pb", "Pb", "Pb", "Pb", "Pb", "Pb", "Pb", "Pb", "Pb", "Pb", "Pb", "Pb", "Pb", "Pb", "Pb", "Pb", "Pb", "Pb", "Pb", "Pb", "Pb", "Pb", "Pb", "Pb", "Pb", "Pb", "Pb"], "positions_angstrom": [[-10.242, 1.463, 5.5], [-10.242, 4.389, 5.5], [-7.316, -1.464, 5.5], [-7.316, 1.463, 5.5], [-7.316, 4.389, 5.5], [-7.316, 7.315, 5.5], [-4.39, -1.464, 5.5], [-4.39, 1.463, 5.5], [-4.39, 4.389, 5.5], [-13.169, 1.463, 5.5], [-1.464, 1.463, 5.5], [-10.242, -1.464, 5.5], [-7.316, -4.39, 5.5], [-11.705, -0.0, 5.676], [-11.705, 2.926, 5.676], [-8.779, -2.926, 5.676], [-8.779, -0.0, 5.676], [-8.779, 2.926, 5.676], [-8.779, 5.852, 5.676], [-5.853, -2.926, 5.676], [-5.853, -0.0, 5.676], [-5.853, 2.926, 5.676], [-5.853, 5.852, 5.676], [-2.927, -0.0, 5.676], [-2.927, 2.926, 5.676], [-0.0, -0.0, 5.676], [-11.705, 0.0, 7.616], [-11.705, 2.926, 7.616], [-8.779, -2.926, 7.616], [-8.779, 0.0, 7.616], [-8.779, 2.926, 7.616], [-8.779, 5.852, 7.616], [-5.852, -2.926, 7.616], [-5.852, 0.0, 7.616], [-5.852, 2.926, 7.616], [-5.852, 5.852, 7.616], [-2.926, 0.0, 7.616], [-2.926, 2.926, 7.616], [0.0, 0.0, 7.616], [-10.242, 1.463, 7.616], [-10.242, 4.389, 7.616], [-7.316, -1.463, 7.616], [-7.316, 1.463, 7.616], [-7.316, 4.389, 7.616], [-7.316, 7.316, 7.616], [-4.389, -1.463, 7.616], [-4.389, 1.463, 7.616], [-4.389, 4.389, 7.616], [-13.168, 1.463, 7.616], [-1.463, 1.463, 7.616], [-10.242, -1.463, 7.616], [-7.316, -4.389, 7.616], [-10.242, 1.464, 9.708], [-10.244, 4.392, 9.694], [-7.316, -1.462, 9.704], [-7.316, 1.464, 9.697], [-7.317, 4.388, 9.695], [-7.314, 7.314, 9.694], [-4.388, -1.461, 9.692], [-4.389, 1.463, 9.697], [-4.39, 4.388, 9.707], [-13.168, 1.463, 9.696], [-1.462, 1.463, 9.703], [-10.242, -1.463, 9.694], [-7.316, -4.389, 9.699], [-11.704, -0.001, 9.63], [-11.711, 2.93, 9.629], [-8.782, -2.925, 9.631], [-8.778, -0.004, 9.631], [-8.773, 2.931, 9.631], [-8.777, 5.85, 9.628], [-5.851, -2.93, 9.631], [-5.852, 0.006, 9.629], [-5.859, 2.92, 9.631], [-5.856, 5.858, 9.631], [-2.926, -0.0, 9.632], [-2.921, 2.925, 9.63], [0.004, -0.003, 9.63], [-11.705, -0.003, 11.794], [-11.705, 2.93, 11.792], [-8.78, -2.921, 11.795], [-8.784, -0.001, 11.796], [-8.776, 2.921, 11.797], [-8.78, 5.853, 11.78], [-5.856, -2.929, 11.791], [-5.849, 0.001, 11.786], [-5.858, 2.926, 11.792], [-5.846, 5.853, 11.796], [-2.927, 0.004, 11.787], [-2.923, 2.926, 11.792], [-5.852, 8.774, 11.789], [-10.245, 1.46, 11.619], [-10.247, 4.391, 11.625], [-7.32, -1.457, 11.622], [-7.316, 1.459, 11.634], [-7.318, 4.383, 11.624], [-7.31, 7.31, 11.621], [-4.387, -1.458, 11.619], [-4.389, 1.471, 11.631], [-4.388, 4.384, 11.621], [-13.162, 1.462, 11.636], [-1.455, 1.465, 11.623], [-10.244, -1.463, 11.641], [-7.322, -4.389, 11.631], [-17.387, 2.537, 14.34], [-14.41, 4.427, 14.5], [-20.164, 0.406, 14.358], [-15.276, -0.24, 14.387], [-12.303, 1.632, 14.557], [-18.036, -2.369, 14.411], [-19.284, 5.478, 14.525], [-16.314, 7.372, 14.635], [-22.07, 3.353, 14.523], [-19.734, 2.923, 16.866], [-16.892, 4.948, 16.859], [-13.856, 6.778, 16.847], [-17.706, 0.088, 16.848], [-14.848, 2.105, 16.86], [-11.808, 3.955, 16.867], [-15.738, -2.825, 16.865], [-12.886, -0.788, 16.836], [-9.826, 1.038, 16.816], [-17.251, 2.512, 19.391], [-14.325, 4.463, 19.391], [-20.177, 0.561, 19.391], [-15.3, -0.414, 19.391], [-12.374, 1.537, 19.391], [-18.226, -2.365, 19.391], [-19.202, 5.438, 19.391], [-16.276, 7.389, 19.391], [-22.128, 3.488, 19.391], [-19.69, 3.0, 21.868], [-16.763, 4.951, 21.868], [-13.837, 6.901, 21.868], [-17.739, 0.074, 21.868], [-14.813, 2.024, 21.868], [-11.886, 3.975, 21.868], [-15.788, -2.853, 21.868], [-12.862, -0.902, 21.868], [-9.936, 1.049, 21.868]]}, "run_times": ["search of a film's placings with PET-MAD (140 atoms): 34 s on 16 vCPUs (AMD EPYC).", "r²SCAN+rVV10 relaxation of a slab, 5 runs (36 to 140 atoms): 67 to 2,730 s each on 16 vCPUs (AMD EPYC, Intel Xeon)."]}